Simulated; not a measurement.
{"series": "Core levels after adsorption of CO on metals with adsorbed O", "what_changes": "the metal, with its usual cover of O", "about": "These values are gathered from the members' own records, and the series may have further members that aren't given here. A pair of members is compared in the methods that have both. The methods disagree on it if two put it in opposite orders, each by more than any stated margin, and it's otherwise too close to tell if one is within that margin. Signs are counted likewise. A percentage is null where the mean size is within the margin. Agreement between methods doesn't show that they're right.", "quantities": [{"quantity": "C 1s binding energy from the Fermi level, in eV", "methods_and_checks": ["Plane-wave PAW DFT in VASP 6.6.1, as the difference of total energies with and without a core hole, corrected on a surface for the hole's periodic images. Each functional takes the same structure, which r²SCAN+rVV10 in our DFT code relaxed, mostly from a learned potential's proposal. Each element's binding energies are tied to one measured line, so the functionals' agreement on their size shows little, and it's their changes between members that test them. The runs have a frozen core, and on our test molecules r²SCAN's 2p shifts of Al, Si, P and S were on average 6 to 7% larger than all-electron PySCF's, by up to 0.6 eV, and some metals' were off by as large a share or more. A small shift whose initial- and final-state parts nearly cancel can be off by a larger one. A member with unlike atoms of an element gives the sort that its note names. Unless the quantity names an element, that atom can be of another element from one member to the next, as the one that binds comes first. Outside metals each face has its own zero, its vacuum level, so a change of binding energy between faces includes that of their potentials, and spectra wouldn't show it as it stands. Members can differ in their site and coverage, and their own records have the known errors."], "members": [{"member": "Mo(110), with half a layer of O in threefold hollows (2×1)", "note": "1s of C in CO, bonded to O, and to 2 Mo of the surface", "r²SCAN": 285.23, "RPBE": 285.13, "PBEsol": 285.34}, {"member": "Ru(0001), with a quarter layer of O in hcp hollows (2×2)", "note": "1s of C in CO, bonded to O, and to Ru of the surface", "r²SCAN": 285.58, "RPBE": 285.44, "PBEsol": 285.64}, {"member": "Ir(111), with a quarter layer of O in fcc hollows (2×2)", "note": "1s of C in CO, bonded to O, and to Ir of the surface", "r²SCAN": 286.08, "RPBE": 285.9, "PBEsol": 286.1}], "agreement": {"margin": 0.1, "all methods": {"on_each_member's_sign": {"agree": 3, "disagree": 0}, "on_each_pair's_order": {"agree": 3, "disagree": 0}}, "RPBE against r²SCAN": {"on_each_member's_sign": {"agree": 3, "disagree": 0}, "on_each_pair's_order": {"agree": 3, "disagree": 0}, "mean_difference": -0.14, "mean_absolute_difference_as_percent_of_the_mean_size": 0.0, "mean_absolute_difference_in_changes_between_members_as_percent_of_their_mean_size": 9.4}, "PBEsol against r²SCAN": {"on_each_member's_sign": {"agree": 3, "disagree": 0}, "on_each_pair's_order": {"agree": 3, "disagree": 0}, "mean_difference": 0.0633, "mean_absolute_difference_as_percent_of_the_mean_size": 0.0, "mean_absolute_difference_in_changes_between_members_as_percent_of_their_mean_size": 10.6}}}, {"quantity": "shift from free CO's C bonded to O, in eV", "methods_and_checks": ["Plane-wave PAW DFT in VASP 6.6.1, as the difference of total energies with and without a core hole, corrected on a surface for the hole's periodic images. Each functional takes the same structure, which r²SCAN+rVV10 in our DFT code relaxed, mostly from a learned potential's proposal. Each element's binding energies are tied to one measured line, so the functionals' agreement on their size shows little, and it's their changes between members that test them. The runs have a frozen core, and on our test molecules r²SCAN's 2p shifts of Al, Si, P and S were on average 6 to 7% larger than all-electron PySCF's, by up to 0.6 eV, and some metals' were off by as large a share or more. A small shift whose initial- and final-state parts nearly cancel can be off by a larger one. A member with unlike atoms of an element gives the sort that its note names. Unless the quantity names an element, that atom can be of another element from one member to the next, as the one that binds comes first. Outside metals each face has its own zero, its vacuum level, so a change of binding energy between faces includes that of their potentials, and spectra wouldn't show it as it stands. Members can differ in their site and coverage, and their own records have the known errors."], "members": [{"member": "Mo(110), with half a layer of O in threefold hollows (2×1)", "note": "1s of C in CO, bonded to O, and to 2 Mo of the surface; counted from free CO's C bonded to O", "r²SCAN": -6.02, "RPBE": -6.09, "PBEsol": -5.89}, {"member": "Ru(0001), with a quarter layer of O in hcp hollows (2×2)", "note": "1s of C in CO, bonded to O, and to Ru of the surface; counted from free CO's C bonded to O", "r²SCAN": -5.55, "RPBE": -5.66, "PBEsol": -5.45}, {"member": "Ir(111), with a quarter layer of O in fcc hollows (2×2)", "note": "1s of C in CO, bonded to O, and to Ir of the surface; counted from free CO's C bonded to O", "r²SCAN": -4.55, "RPBE": -4.75, "PBEsol": -4.56}], "agreement": {"margin": 0.1, "all methods": {"on_each_member's_sign": {"agree": 3, "disagree": 0}, "on_each_pair's_order": {"agree": 3, "disagree": 0}}, "RPBE against r²SCAN": {"on_each_member's_sign": {"agree": 3, "disagree": 0}, "on_each_pair's_order": {"agree": 3, "disagree": 0}, "mean_difference": -0.127, "mean_absolute_difference_as_percent_of_the_mean_size": 2.4, "mean_absolute_difference_in_changes_between_members_as_percent_of_their_mean_size": 8.8}, "PBEsol against r²SCAN": {"on_each_member's_sign": {"agree": 3, "disagree": 0}, "on_each_pair's_order": {"agree": 3, "disagree": 0}, "mean_difference": 0.0733, "mean_absolute_difference_as_percent_of_the_mean_size": 1.5, "mean_absolute_difference_in_changes_between_members_as_percent_of_their_mean_size": 9.5}}}, {"quantity": "O 1s binding energy from the Fermi level, in eV", "methods_and_checks": ["Plane-wave PAW DFT in VASP 6.6.1, as the difference of total energies with and without a core hole, corrected on a surface for the hole's periodic images. Each functional takes the same structure, which r²SCAN+rVV10 in our DFT code relaxed, mostly from a learned potential's proposal. Each element's binding energies are tied to one measured line, so the functionals' agreement on their size shows little, and it's their changes between members that test them. The runs have a frozen core, and on our test molecules r²SCAN's 2p shifts of Al, Si, P and S were on average 6 to 7% larger than all-electron PySCF's, by up to 0.6 eV, and some metals' were off by as large a share or more. A small shift whose initial- and final-state parts nearly cancel can be off by a larger one. A member with unlike atoms of an element gives the sort that its note names. Unless the quantity names an element, that atom can be of another element from one member to the next, as the one that binds comes first. Outside metals each face has its own zero, its vacuum level, so a change of binding energy between faces includes that of their potentials, and spectra wouldn't show it as it stands. Members can differ in their site and coverage, and their own records have the known errors."], "members": [{"member": "Mo(110), with half a layer of O in threefold hollows (2×1)", "note": "1s of O in CO, bonded to C", "r²SCAN": 531.36, "RPBE": 531.34, "PBEsol": 531.42}, {"member": "Ru(0001), with a quarter layer of O in hcp hollows (2×2)", "note": "1s of O in CO, bonded to C", "r²SCAN": 531.83, "RPBE": 531.81, "PBEsol": 531.87}, {"member": "Ir(111), with a quarter layer of O in fcc hollows (2×2)", "note": "1s of O in CO, bonded to C", "r²SCAN": 532.1, "RPBE": 532.08, "PBEsol": 532.15}], "agreement": {"margin": 0.1, "all methods": {"on_each_member's_sign": {"agree": 3, "disagree": 0}, "on_each_pair's_order": {"agree": 3, "disagree": 0}}, "RPBE against r²SCAN": {"on_each_member's_sign": {"agree": 3, "disagree": 0}, "on_each_pair's_order": {"agree": 3, "disagree": 0}, "mean_difference": -0.02, "mean_absolute_difference_as_percent_of_the_mean_size": 0.0, "mean_absolute_difference_in_changes_between_members_as_percent_of_their_mean_size": 0.0}, "PBEsol against r²SCAN": {"on_each_member's_sign": {"agree": 3, "disagree": 0}, "on_each_pair's_order": {"agree": 3, "disagree": 0}, "mean_difference": 0.05, "mean_absolute_difference_as_percent_of_the_mean_size": 0.0, "mean_absolute_difference_in_changes_between_members_as_percent_of_their_mean_size": 2.7}}}, {"quantity": "shift from free CO's O bonded to C, in eV", "methods_and_checks": ["Plane-wave PAW DFT in VASP 6.6.1, as the difference of total energies with and without a core hole, corrected on a surface for the hole's periodic images. Each functional takes the same structure, which r²SCAN+rVV10 in our DFT code relaxed, mostly from a learned potential's proposal. Each element's binding energies are tied to one measured line, so the functionals' agreement on their size shows little, and it's their changes between members that test them. The runs have a frozen core, and on our test molecules r²SCAN's 2p shifts of Al, Si, P and S were on average 6 to 7% larger than all-electron PySCF's, by up to 0.6 eV, and some metals' were off by as large a share or more. A small shift whose initial- and final-state parts nearly cancel can be off by a larger one. A member with unlike atoms of an element gives the sort that its note names. Unless the quantity names an element, that atom can be of another element from one member to the next, as the one that binds comes first. Outside metals each face has its own zero, its vacuum level, so a change of binding energy between faces includes that of their potentials, and spectra wouldn't show it as it stands. Members can differ in their site and coverage, and their own records have the known errors."], "members": [{"member": "Mo(110), with half a layer of O in threefold hollows (2×1)", "note": "1s of O in CO, bonded to C; counted from free CO's O bonded to C", "r²SCAN": -6.2, "RPBE": -6.31, "PBEsol": -6.16}, {"member": "Ru(0001), with a quarter layer of O in hcp hollows (2×2)", "note": "1s of O in CO, bonded to C; counted from free CO's O bonded to C", "r²SCAN": -5.61, "RPBE": -5.72, "PBEsol": -5.57}, {"member": "Ir(111), with a quarter layer of O in fcc hollows (2×2)", "note": "1s of O in CO, bonded to C; counted from free CO's O bonded to C", "r²SCAN": -4.83, "RPBE": -5.0, "PBEsol": -4.86}], "agreement": {"margin": 0.1, "all methods": {"on_each_member's_sign": {"agree": 3, "disagree": 0}, "on_each_pair's_order": {"agree": 3, "disagree": 0}}, "RPBE against r²SCAN": {"on_each_member's_sign": {"agree": 3, "disagree": 0}, "on_each_pair's_order": {"agree": 3, "disagree": 0}, "mean_difference": -0.13, "mean_absolute_difference_as_percent_of_the_mean_size": 2.3, "mean_absolute_difference_in_changes_between_members_as_percent_of_their_mean_size": 4.4}, "PBEsol against r²SCAN": {"on_each_member's_sign": {"agree": 3, "disagree": 0}, "on_each_pair's_order": {"agree": 3, "disagree": 0}, "mean_difference": 0.0167, "mean_absolute_difference_as_percent_of_the_mean_size": 0.7, "mean_absolute_difference_in_changes_between_members_as_percent_of_their_mean_size": 5.1}}}, {"quantity": "shift from the substrate's own line, of a surface atom that the species has changed, in eV", "methods_and_checks": ["Plane-wave PAW DFT in VASP 6.6.1, as the difference of total energies with and without a core hole, corrected on a surface for the hole's periodic images. Each functional takes the same structure, which r²SCAN+rVV10 in our DFT code relaxed, mostly from a learned potential's proposal. Each element's binding energies are tied to one measured line, so the functionals' agreement on their size shows little, and it's their changes between members that test them. The runs have a frozen core, and on our test molecules r²SCAN's 2p shifts of Al, Si, P and S were on average 6 to 7% larger than all-electron PySCF's, by up to 0.6 eV, and some metals' were off by as large a share or more. A small shift whose initial- and final-state parts nearly cancel can be off by a larger one. A member with unlike atoms of an element gives the sort that its note names. Unless the quantity names an element, that atom can be of another element from one member to the next, as the one that binds comes first. Outside metals each face has its own zero, its vacuum level, so a change of binding energy between faces includes that of their potentials, and spectra wouldn't show it as it stands. Members can differ in their site and coverage, and their own records have the known errors."], "members": [{"member": "Mo(110), with half a layer of O in threefold hollows (2×1)", "note": "3d5/2 of surface Mo bonded to O and 10 Mo, and to C of the species", "r²SCAN": 0.15, "RPBE": 0.11, "PBEsol": 0.1}, {"member": "Ru(0001), with a quarter layer of O in hcp hollows (2×2)", "note": "3d5/2 of surface Ru bonded to 9 Ru, and to C of the species", "r²SCAN": -0.21, "RPBE": -0.2, "PBEsol": -0.21}, {"member": "Ir(111), with a quarter layer of O in fcc hollows (2×2)", "note": "4f7/2 of surface Ir bonded to 9 Ir, and to C of the species", "r²SCAN": 0.16, "RPBE": 0.13, "PBEsol": 0.11}], "agreement": {"margin": 0.1, "all methods": {"on_each_member's_sign": {"agree": 2, "disagree": 0, "too_close_to_tell": 1}, "on_each_pair's_order": {"agree": 2, "disagree": 0, "too_close_to_tell": 1}}, "RPBE against r²SCAN": {"on_each_member's_sign": {"agree": 3, "disagree": 0}, "on_each_pair's_order": {"agree": 2, "disagree": 0, "too_close_to_tell": 1}, "mean_difference": -0.02, "mean_absolute_difference_as_percent_of_the_mean_size": 15.4, "mean_absolute_difference_in_changes_between_members_as_percent_of_their_mean_size": 13.5}, "PBEsol against r²SCAN": {"on_each_member's_sign": {"agree": 2, "disagree": 0, "too_close_to_tell": 1}, "on_each_pair's_order": {"agree": 2, "disagree": 0, "too_close_to_tell": 1}, "mean_difference": -0.0333, "mean_absolute_difference_as_percent_of_the_mean_size": 19.2, "mean_absolute_difference_in_changes_between_members_as_percent_of_their_mean_size": 13.5}}}]}